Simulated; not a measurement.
{"property": "core-level binding energies and their shifts (XPS)", "surface": "bare monoclinic HfO₂(001)", "species": "Hacac (acetylacetone (enol)), adsorbed whole. 2 of its O are each bonded to 1 Hf of the surface; 1 of its C is bonded to 1 O of the surface. Within the adsorbate 1 O–H bond opened and 1 O–H bond formed. Within the slab 1 Hf–O bond opened and 1 Hf–O bond formed.", "structure_from": "r²SCAN+rVV10 in our DFT code relaxed it, after a search with a learned potential. It's the lowest structure found in which the adsorbate stays whole, but the search also met a lower product of a reaction. In that functional it lies at -2.82 eV from the clean slab and the free adsorbate.", "series": ["Core levels after adsorption of Hacac on bare HfO₂, changing its form and face", "Core levels after adsorption of Hacac on monoclinic HfO₂(001), changing how the surface is ended"], "slab": "The slab was cut from the bulk crystal, with 4 trilayers, of which the lowest is held. Its back is bare and relaxed. Here its cell has 66 O, 32 Hf, 5 C and 8 H in all, on 1.06 nm², which makes 0.95 of the added species per nm². The clean face is metastable, as a rearranged form of a slab of 96 atoms lies about 0.4 eV lower in r²SCAN+rVV10.", "definition": "A binding energy is the energy that takes one electron out of that atom's core shell, with the other electrons relaxed and the nuclei held, as in the main line of an X-ray photoelectron spectrum (XPS). It counts from the clean face's vacuum level, with the substrate's own lines held where they are on the clean face, as spectra are aligned in practice. A measured spectrum counts from the sample's Fermi level, and so lies several eV lower, so it's the distances between the lines here, the substrate's included, that compare with one. A shift is this line less the other, so that a positive one is a higher binding energy. Its initial-state part is the change in the depth of the shell's Kohn–Sham level without a hole, and its final-state part is the rest, which is negative where the hole is better screened. Satellites, multiplets and vibrations are left out.", "method": "Plane-wave PAW DFT in VASP 6.6.1, in r²SCAN, HSE06 and PBEsol, all on that one structure, with a cutoff of 450 eV, real-space projectors, Gaussian smearing of 0.05 eV, the Γ point, and the Coulomb kernel cut off across the vacuum. The PAW files are O, Hf_sv_GW, C and H. Each energy is the difference of two self-consistent total energies, with and without the hole (ΔSCF). The hole is spherical and has no spin, and the rest of the core is frozen. The runs have no spin. The electron leaves the slab. Our own classical correction turns the thin slab, with a hole in every cell, into a thick solid with one hole. It treats the hole as a charge in a layered dielectric (after Komsa and Pasquarello, Phys. Rev. Lett. 110, 095505, 2013), whose permittivity is the slab's own answer to a field in r²SCAN. With a hole the bands' fillings are held, with few or no empty bands, so VASP's warnings of too few bands and of their order are expected. The energy is minimised until a step gains under 3 meV, or for at most 16 steps (twice, if those still gain over 30), in PBEsol from the ground state's orbitals, and then in each other functional from the last one's. That aims at the state which grows out of the ground state, though where the hole pulls an empty level down, electrons can drift into it. Charges are Bader's, from critic2, and count the hole's own. They're only a rough guide to a shift, since a hole makes its atom's basin swell, and the border between two atoms of one element moves easily. So a species' gain of Bader electrons overstates what the hole draws from the slab, most of all where its atom is bonded to the surface. A bond here is a distance within about 0.4 Å of the sum of two covalent radii.", "scale": "The calculation gives only differences, so each functional is made to match one measured line of each element, which no shift depends on: O 1s at 539.9 eV in H2O gas (as given by Ozaki et al., 2016); C 1s at 290.84 eV in CH4 gas (as given by Wang and Chong, 2025); Hf 4f7/2 at 14.2 eV from the Fermi level in hafnium (as given by the X-Ray Data Booklet), with HSE06 made to match r²SCAN on HfCl4 gas instead. ", "known_errors": "Our lab check was on OH, water and small molecules on oxides, half of them on TiO₂. r²SCAN missed 14 measured shifts between two lines of one element in one sample by 0.30 eV on average, or 11% of their mean size (HSE06 by 0.31 eV and PBEsol by 0.29 eV), and by 1.1 at most, and had the right sign in 14 of the 14 of 0.2 eV or more. It missed 4 distances between lines of unlike elements by 0.34 eV on average, or 0.16% (HSE06 by 0.26 eV and PBEsol by 0.53 eV), and by 0.5 at most. That met our own marks. It had no case like this one, with such a species on this sort of substrate, so these values' errors may be larger. A transition metal's own line in a compound is less sure: r²SCAN missed 6 measured shifts of Ti, Cr, Fe and Co between gases by 0.45 eV on average, or 18% (HSE06 by 0.30 eV). The scale of Hf is set in a metallic crystal, and carries over to other materials less well. On such scales r²SCAN's binding energies of gases were off from measurements by -0.1 to +0.1 eV for Sn, -1.2 to -0.3 eV for Ti, -1.1 to -0.3 eV for Cr, +0.3 to +0.4 eV for Fe and +0.2 to +0.9 eV for Co (at most 0.3%), and no other element was tested. A distance between such a line and another element's has that error too, and shifts between like compounds should be surer. On the molecules by which we chose the PAW files, r²SCAN's shifts differed on average from those of all-electron PySCF, whose whole core relaxes, by 0.03 eV for O (2%; 8 molecules; 0.05 eV in the final-state part alone), 0.05 eV for C (1%; 10 molecules; 0.03 eV in the final-state part alone) and 0.04 eV for Hf (2%; 3 molecules; 0.25 eV in the final-state part alone). In tests on a few insulators and semiconductors, a line moved by 0.03 eV on average and 0.16 at most with the holes twice as far apart, at the same coverage (21 holes, in PBEsol); by 0.03 eV on average and 0.10 at most with a thicker slab (9 holes, in PBEsol); by 0.01 eV on average and 0.08 at most with a finer k-mesh (15 holes, in PBEsol); by 0.03 eV on average and 0.13 at most with a cutoff of 600 eV and exact projectors (9 holes, in r²SCAN). Between our thin slabs of one compound, the distance of the substrate's own lines from each other varies by up to about 0.4 eV (0.7 in SrTiO₃). No shift of a surface species from a free molecule was checked against measurements, and such a one also has the error of the face's vacuum level. The lines are for this coverage, and include the field of the species in the other cells. In three PBEsol tests outside metals, a quarter of the coverage moved a line by 0.14 to 0.37 eV, or 14 to 27% of the species' change to the vacuum level. A line also depends on its structure: bonds 0.02 Å shorter moved one molecule's Hf 4f by 0.22 eV.", "not_calculated": "The lines of 1 further sort of atom in or beside the species.", "substrate": {"about": "Its own lines are of a hole on one atom near the clean slab's middle, which is only 5 Å under its outermost atoms, moved by their initial-state shifts to the mean of that element's atoms there.", "binding_energy_eV": {"Hf 4f7/2": {"r²SCAN": 22.11, "HSE06": 22.1, "PBEsol": 21.76}, "O 1s": {"r²SCAN": 536.05, "HSE06": 536.04, "PBEsol": 536.18}}, "standard_deviation_of_those_atoms'_levels_in_r²SCAN_eV": {"Hf": 0.02, "O": 0.19}, "electronic_permittivity_in_the_slab's_middle_in_r²SCAN": 4.2, "change_of_the_vacuum_level_from_the_clean_face's_in_r²SCAN_eV": -0.53}, "lines": [{"line": "O 1s", "atom": "O1", "which_is": "O in Hacac, bonded to C, and to Hf of the surface", "atoms_like_it_with_itself": 1, "bond_lengths_ang": {"C": [1.36], "surface Hf": [2.0]}, "hydrogen_bonds": ["accepted from O, 1.73 Å from the H"], "height_over_the_clean_face's_outermost_heavy_atom_ang": 0.7, "binding_energy_eV": {"r²SCAN": 537.41, "HSE06": 537.37, "PBEsol": 537.5}, "shifts": [{"from": "the substrate's own line", "eV": {"r²SCAN": 1.36, "HSE06": 1.32, "PBEsol": 1.32}, "initial-state_part_in_r²SCAN_eV": 0.67, "final-state_part_in_r²SCAN_eV": 0.69}, {"from": "free Hacac's O bonded to C", "eV": {"r²SCAN": 0.2, "HSE06": 0.18, "PBEsol": 0.18}, "initial-state_part_in_r²SCAN_eV": 1.52, "final-state_part_in_r²SCAN_eV": -1.32}], "in_r²SCAN": {"bader_charge_without_and_with_the_hole_e": [-1.27, -0.74], "species'_gain_of_bader_electrons_with_the_hole": 0.25, "correction_for_the_hole's_images_already_included_eV": 3.21}}, {"line": "C 1s", "atom": "C2", "which_is": "C in Hacac, bonded to O and 2 C, and to O of the surface", "atoms_like_it_with_itself": 1, "bond_lengths_ang": {"O": [1.47], "C": [1.49, 1.51], "surface O": [1.43]}, "height_over_the_clean_face's_outermost_heavy_atom_ang": 1.5, "binding_energy_eV": {"r²SCAN": 293.58, "HSE06": 293.74, "PBEsol": 293.58}, "shifts": [{"from": "free Hacac's C bonded to O and 2 C (the one at 292.87 eV in r²SCAN, 1.31, 1.38 and 1.49 Å from its heavy neighbours)", "eV": {"r²SCAN": 0.71, "HSE06": 0.73, "PBEsol": 0.71}, "initial-state_part_in_r²SCAN_eV": 1.73, "final-state_part_in_r²SCAN_eV": -1.02}], "in_r²SCAN": {"bader_charge_without_and_with_the_hole_e": [0.93, -0.16], "species'_gain_of_bader_electrons_with_the_hole": 0.61, "correction_for_the_hole's_images_already_included_eV": 3.3}}, {"line": "O 1s", "atom": "O3", "which_is": "O in Hacac, bonded to H and C, and to Hf of the surface", "atoms_like_it_with_itself": 1, "bond_lengths_ang": {"H": [0.98], "C": [1.47], "surface Hf": [2.31]}, "hydrogen_bonds": ["donated to O, 1.73 Å from the H"], "height_over_the_clean_face's_outermost_heavy_atom_ang": 0.9, "binding_energy_eV": {"r²SCAN": 538.46, "HSE06": 538.48, "PBEsol": 538.49}, "shifts": [{"from": "the substrate's own line", "eV": {"r²SCAN": 2.41, "HSE06": 2.44, "PBEsol": 2.31}, "initial-state_part_in_r²SCAN_eV": 1.27, "final-state_part_in_r²SCAN_eV": 1.14}, {"from": "free Hacac's O bonded to H and C", "eV": {"r²SCAN": -0.23, "HSE06": -0.18, "PBEsol": -0.23}, "initial-state_part_in_r²SCAN_eV": 1.05, "final-state_part_in_r²SCAN_eV": -1.28}], "in_r²SCAN": {"bader_charge_without_and_with_the_hole_e": [-1.19, -0.77], "species'_gain_of_bader_electrons_with_the_hole": 0.24, "correction_for_the_hole's_images_already_included_eV": 3.21}}, {"line": "C 1s", "atom": "C4", "which_is": "C in Hacac, bonded to 2 C and O", "atoms_like_it_with_itself": 1, "bond_lengths_ang": {"C": [1.34, 1.49], "O": [1.36]}, "height_over_the_clean_face's_outermost_heavy_atom_ang": 1.8, "binding_energy_eV": {"r²SCAN": 291.83, "HSE06": 291.91, "PBEsol": 291.86}, "shifts": [{"from": "free Hacac's C bonded to O and 2 C (the one at 292.87 eV in r²SCAN, 1.25, 1.43 and 1.50 Å from its heavy neighbours)", "eV": {"r²SCAN": -1.03, "HSE06": -1.17, "PBEsol": -0.98}, "initial-state_part_in_r²SCAN_eV": 0.28, "final-state_part_in_r²SCAN_eV": -1.31}], "in_r²SCAN": {"bader_charge_without_and_with_the_hole_e": [0.38, -0.59], "species'_gain_of_bader_electrons_with_the_hole": 0.22, "correction_for_the_hole's_images_already_included_eV": 3.38}}, {"line": "C 1s", "atom": "C5", "which_is": "C in Hacac, bonded to H and 2 C", "atoms_like_it_with_itself": 1, "bond_lengths_ang": {"H": [1.08], "C": [1.34, 1.49]}, "height_over_the_clean_face's_outermost_heavy_atom_ang": 2.1, "binding_energy_eV": {"r²SCAN": 289.41, "HSE06": 289.45, "PBEsol": 289.53}, "shifts": [{"from": "free Hacac's C bonded to H and 2 C", "eV": {"r²SCAN": -0.73, "HSE06": -0.71, "PBEsol": -0.71}, "initial-state_part_in_r²SCAN_eV": 0.55, "final-state_part_in_r²SCAN_eV": -1.28}], "in_r²SCAN": {"bader_charge_without_and_with_the_hole_e": [0.12, -1.24], "species'_gain_of_bader_electrons_with_the_hole": 0.21, "correction_for_the_hole's_images_already_included_eV": 3.38}}, {"line": "C 1s", "atom": "C6", "which_is": "C in Hacac, bonded to 3 H and C", "atoms_like_it_with_itself": 2, "bond_lengths_ang": {"H": [1.09, 1.09, 1.09], "C": [1.51]}, "height_over_the_clean_face's_outermost_heavy_atom_ang": 2.4, "binding_energy_eV": {"r²SCAN": 290.08, "HSE06": 290.1, "PBEsol": 290.1}, "shifts": [{"from": "free Hacac's C bonded to 3 H and C (the one at 291.21 eV in r²SCAN, 1.49 Å from its heavy neighbour)", "eV": {"HSE06": -1.14, "PBEsol": -1.1}, "initial-state_part_in_r²SCAN_eV": 0.01, "final-state_part_in_r²SCAN_eV": -1.14}], "in_r²SCAN": {"bader_charge_without_and_with_the_hole_e": [0.0, -1.1], "species'_gain_of_bader_electrons_with_the_hole": 0.18, "range_of_the_like_atoms'_initial-state_shifts_from_this_one_eV": [0.0, 0.25], "correction_for_the_hole's_images_already_included_eV": 3.46}}, {"line": "Hf 4f7/2", "atom": "Hf7", "which_is": "surface Hf bonded to 6 O, and to O of the species", "atoms_like_it_with_itself": 1, "bond_lengths_ang": {"O": [1.99, 2.05, 2.14, 2.15, 2.17, 2.33], "species O": [2.31]}, "height_over_the_clean_face's_outermost_heavy_atom_ang": -1.1, "binding_energy_eV": {"r²SCAN": 22.26, "HSE06": 22.26, "PBEsol": 21.9}, "shifts": [{"from": "the substrate's own line", "eV": {"r²SCAN": 0.14, "HSE06": 0.15, "PBEsol": 0.14}, "initial-state_part_in_r²SCAN_eV": 0.03, "final-state_part_in_r²SCAN_eV": 0.11}], "in_r²SCAN": {"bader_charge_without_and_with_the_hole_e": [2.63, 2.77], "correction_for_the_hole's_images_already_included_eV": 2.97}}, {"line": "O 1s", "atom": "O8", "which_is": "surface O bonded to 2 Hf, and to C of the species", "atoms_like_it_with_itself": 1, "bond_lengths_ang": {"Hf": [2.14, 2.14], "species C": [1.43]}, "height_over_the_clean_face's_outermost_heavy_atom_ang": 0.2, "binding_energy_eV": {"r²SCAN": 537.02, "HSE06": 537.03, "PBEsol": 537.14}, "shifts": [{"from": "the substrate's own line", "eV": {"r²SCAN": 0.97, "HSE06": 0.98, "PBEsol": 0.96}, "initial-state_part_in_r²SCAN_eV": 0.51, "final-state_part_in_r²SCAN_eV": 0.46}], "in_r²SCAN": {"bader_charge_without_and_with_the_hole_e": [-1.24, -0.74], "correction_for_the_hole's_images_already_included_eV": 3.13}}, {"line": "Hf 4f7/2", "atom": "Hf9", "which_is": "surface Hf bonded to 4 O, and to O of the species", "atoms_like_it_with_itself": 1, "bond_lengths_ang": {"O": [1.92, 1.96, 2.06, 2.19], "species O": [2.0]}, "height_over_the_clean_face's_outermost_heavy_atom_ang": -0.8, "binding_energy_eV": {"r²SCAN": 21.86, "HSE06": 21.87, "PBEsol": 21.54}, "shifts": [{"from": "the substrate's own line", "eV": {"r²SCAN": -0.25, "HSE06": -0.23, "PBEsol": -0.22}, "initial-state_part_in_r²SCAN_eV": -0.44, "final-state_part_in_r²SCAN_eV": 0.19}], "in_r²SCAN": {"bader_charge_without_and_with_the_hole_e": [2.55, 2.69], "correction_for_the_hole's_images_already_included_eV": 3.02}}, {"line": "O 1s", "atom": "O10", "which_is": "surface O bonded to 4 Hf", "atoms_like_it_with_itself": 1, "bond_lengths_ang": {"Hf": [2.08, 2.13, 2.18, 2.69]}, "height_over_the_clean_face's_outermost_heavy_atom_ang": -2.9, "binding_energy_eV": {"r²SCAN": 535.92, "HSE06": 535.92, "PBEsol": 536.04}, "shifts": [{"from": "the substrate's own line", "eV": {"r²SCAN": -0.13, "HSE06": -0.12, "PBEsol": -0.15}, "initial-state_part_in_r²SCAN_eV": -0.13, "final-state_part_in_r²SCAN_eV": 0.0}], "in_r²SCAN": {"bader_charge_without_and_with_the_hole_e": [-1.35, -0.82], "correction_for_the_hole's_images_already_included_eV": 2.84}}], "agreement_of_the_functionals": {"shifts_whose_sign_they_agree_on": 12, "shifts_whose_sign_they_disagree_on": 0, "their_mean_span": "0.05 eV, or 7% of the shifts' mean size"}, "clean_face's_top_atoms'_binding_energies_in_r²SCAN_eV": ["O bonded to 2 Hf, 0.3 Å deep: 535.15", "Hf bonded to 5 O, 0.9 Å deep: 22.14", "Hf bonded to 6 O, 1.1 Å deep: 21.97", "O bonded to 3 Hf, 1.7 Å deep: 536.33", "O bonded to 4 Hf, 2.0 Å deep: 536.36", "O bonded to 4 Hf, 2.6 Å deep: 536.13"], "structure": {"about": "In Å, with z along the outward normal. The atoms with lines are numbered, and the rest of the species and the slab's nearest atoms follow.", "cell_ang": [[10.179, 0.0, 0.0], [0.0, 10.368, 0.0], [0.0, 0.0, 24.0]], "atoms": ["O1 0.00 0.00 0.00", "C2 2.47 -1.23 0.71", "O3 1.45 -2.15 0.17", "C4 0.70 0.50 1.05", "C5 1.86 -0.07 1.40", "C6 3.38 -2.01 1.64", "Hf7 2.51 -2.40 -1.86", "O8 3.16 -0.89 -0.50", "Hf9 -0.93 0.79 -1.58", "O10 -3.98 4.15 -3.66", "C 0.11 1.69 1.72", "H 3.77 -2.89 1.14", "H 2.82 -2.30 2.53", "H 4.20 -1.35 1.94", "H 2.42 0.35 2.23", "H 0.08 2.54 1.03", "H -0.93 1.49 2.00", "H 0.68 1.97 2.60", "H 0.63 -1.61 0.08", "O -2.07 2.05 -0.67", "O 0.52 1.88 -2.33", "O 3.45 -3.83 -0.83", "O 0.72 -3.30 -2.32", "O -1.40 -0.88 -2.68", "Hf -2.54 5.34 -4.56", "Hf -5.43 2.69 -4.19", "Hf 4.36 0.51 -1.59", "O 3.38 -3.61 -3.42", "O 3.83 -1.04 -2.93", "Hf -3.09 3.18 -1.92", "O -1.88 1.68 -3.35", "O 1.36 -1.18 -3.49", "O -1.52 4.30 -2.80", "O -4.56 1.91 -2.40", "Hf 4.73 -4.85 -1.85", "O 3.58 -6.21 -2.85", "O -3.38 4.48 -6.35", "O -4.11 4.48 -0.87", "O -4.08 6.57 -5.10", "O -6.14 4.19 -5.50", "O 0.79 -5.89 -0.96", "O 3.22 1.98 -0.77", "O 6.10 -0.60 -1.10"]}, "run_times": ["the ground state of a slab in VASP, in PBEsol and then r²SCAN and then HSE06, with its answer to a field (111 atoms): 2,401 s on 16 vCPUs (AMD EPYC).", "a core hole of a slab in VASP, in PBEsol and then r²SCAN and then HSE06, 10 runs (111 atoms): 987 to 1,783 s each on 16 vCPUs (AMD EPYC, Intel Xeon)."]}